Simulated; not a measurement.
{"material": "LaScO₃/SrHf₀.₅Ti₀.₅O₃ on PrScO₃(001)", "family": "junctions of perovskite oxides", "design": {"substrate": "PrScO3", "face": "001", "first": "LaScO3", "second": "SrHf0.5Ti0.5O3"}, "junction": "LaScO₃/SrHf₀.₅Ti₀.₅O₃ on PrScO₃(001)", "structure": "perovskite", "substrate": "PrScO₃", "face": "(001)", "method": {"program": "dft", "version": "0.2.0 for most permittivities and relaxations of superlattices", "settings": "PAW at 520 eV. Each layer is relaxed in r²SCAN as a strained bulk crystal. Its band edges are those of a dielectric-dependent hybrid, which is PBE0 with its share of exact exchange set once to the inverse of the layer's electronic permittivity in r²SCAN. r²SCAN adds the shifts from a finer k-mesh and from spin–orbit coupling. The potentials at the atoms of an r²SCAN superlattice line up the two layers, whose middles are held while the interfaces relax, and the barriers are the mean of its two interfaces'."}, "check_against_measurements": {"summary": "The barrier for holes was compared with five measured junctions (Schafranek et al., 2011; Treske et al., 2015; Baniecki et al., 2017; Kim et al., 2019; Hoffmann et al., 2026), which are too few for a verdict. Two of the five are photoemission values that their authors think 0.3 and 0.4 eV too small, and two more junctions were left out since laboratories disagree. Its mean error was 0.58 eV in a value, more than the measured values' mean size of 0.34 eV, and 0.43 eV in a change between two junctions, which beats predicting no change (0.73 eV) only through one of the five. Two barriers calculated as 1.1 eV were measured as 0.16 and 0.30 eV, and one calculated as −0.54 eV as 0.15 eV. HSE06, which hadn't been chosen beforehand, did better on the same five, with 0.37 eV in a value and 0.16 eV in a change. The barrier for electrons did worse than predicting no change, with a mean error of 1.2 eV on six junctions, whose values were derived from valence offsets and gaps, or from tunnelling fits that their authors call underestimates (Kim et al., 2017 and 2019; Cho et al., 2021). Alloys and the gaps are unchecked.", "properties": {"barrier for holes": {"bar": "missed, with too few cases, an error in a change of 0.43 eV, against a bar of 0.35 and 0.73 for predicting no change, and an error in a value of 0.58 eV, against a bar of 0.17", "least_change_taken_as_resolved": "0.75 eV"}}, "failed": {"barrier for electrons": "an error in a change of 0.83 eV, against a bar of 0.13 and 0.27 for predicting no change"}}, "warnings": "An alloy is one small ordered cell, the interfaces are undoped, and the atoms don't vibrate. Whether a layer could be grown, or would relax its strain, separate or take another structure, is untested. Each bulk layer keeps a centre of inversion, so a ferroelectric is calculated unpolarised. The superlattice's free planes can polarise. In five junctions with a titanate, barring their moves in the plane changed the r²SCAN line-up by up to 0.05 eV. Relaxed in the DFT code's r²SCAN, eleven alloys' lattice constants lay from 0.1% below to 0.8% above the interpolated ones, so an alloy's strains can be out by that much. Two B cations in equal amounts are in rock-salt order, whose gap may be far from a random alloy's. The layers share an AO plane at one interface and a BO₂ plane at the other, and the barriers are the mean of the two. Those planes leave no charge even where the cations' valences differ, so any electron gas is left out.", "definitions": "The barrier for electrons is the second layer's conduction edge less the first's, and that for holes is the first's valence edge less the second's. Of the four methods, the last is the result, and the only one that the check against measurements speaks of. The substrate only sets the lattice in the plane. Strain is positive under tension, against a lattice that in an alloy is interpolated linearly between calculated ones.", "barriers_from_the_first_layer_into_the_second_eV": {"r²SCAN": {"electrons": -1.446, "holes": 0.126}, "HSE06": {"electrons": -1.655, "holes": 0.124}, "dielectric-dependent hybrid": {"electrons": -1.649, "holes": 0.096}, "that hybrid with spin–orbit coupling": {"electrons": -1.668, "holes": 0.106}}, "calculated_alignment": "staggered (type II)", "layers": [{"material": "LaScO₃", "is_an_ordered_model_of_an_alloy": false, "strains_along_the_cell_vectors_in_the_plane_percent": [-0.44, -0.44], "principal_strains_in_the_plane_percent": [-0.44, -0.44], "strain_along_the_growth_percent": 0.24, "mean_bonds_A": {"Sc–O": 2.1}, "mean_B_O_B_angles_degrees": {"in the plane": 149.2, "across the plane": 148.1}, "electronic_permittivity_r2scan": 4.64, "share_of_exact_exchange": 0.216, "orbitals_of_the_edges_r2scan": {"valence": {"O 2p": 0.96, "La 5p": 0.011, "La 5d": 0.019, "La 4f": 0.006}, "conduction": {"O 2p": 0.023, "Sc 3d": 0.63, "La 5d": 0.101, "La 4f": 0.246}}, "gap_eV": {"r²SCAN": 4.45, "HSE06": 5.788, "dielectric-dependent hybrid": 6.184, "that hybrid with spin–orbit coupling": 6.182}, "structure_before_relaxing_A": {"symbols": ["O", "O", "O", "O", "O", "O", "O", "O", "O", "O", "O", "O", "Sc", "Sc", "Sc", "Sc", "La", "La", "La", "La"], "cell": [[5.708, 0.0, 0.0], [0.0, 5.708, 0.0], [0.0, 0.0, 8.128286]], "positions": [[1.2843, 1.5697, -0.203224], [4.1383, 1.2843, 0.203224], [1.5697, 4.4237, -0.203224], [4.4237, 4.1383, 0.203224], [0.285376, 0.0, 2.032071], [2.568624, 2.854, 2.032071], [1.2843, 1.5697, 4.267367], [4.1383, 1.2843, 3.860918], [1.5697, 4.4237, 4.267367], [4.4237, 4.1383, 3.860918], [-0.285376, 0.0, 6.096214], [3.139376, 2.854, 6.096214], [0.0, 0.0, 0.0], [2.854, 2.854, 0.0], [0.0, 0.0, 4.064143], [2.854, 2.854, 4.064143], [2.854, 0.0, 2.032071], [0.0, 2.854, 2.032071], [2.854, 0.0, 6.096214], [0.0, 2.854, 6.096214]]}, "structure_after_relaxing_A": {"symbols": ["O", "O", "O", "O", "O", "O", "O", "O", "O", "O", "O", "O", "Sc", "Sc", "Sc", "Sc", "La", "La", "La", "La"], "cell": [[5.708, 0.0, 0.0], [0.0, 5.708, 0.0], [0.0, 0.0, 8.126679]], "positions": [[1.174889, 1.684904, 7.70245], [4.028889, 1.169096, 0.424229], [1.679111, 4.538904, 7.70245], [4.533111, 4.023096, 0.424229], [0.555713, 0.16863, 2.03167], [2.298287, 3.02263, 2.03167], [1.174889, 1.684904, 4.487568], [4.028889, 1.169096, 3.639111], [1.679111, 4.538904, 4.487568], [4.533111, 4.023096, 3.639111], [5.152287, -0.16863, 6.095009], [3.409713, 2.68537, 6.095009], [0.0, -0.0, -0.0], [2.854, 2.854, -0.0], [0.0, -0.0, 4.063339], [2.854, 2.854, 4.063339], [2.910232, -0.225683, 2.03167], [-0.056232, 2.628317, 2.03167], [2.797768, 0.225683, 6.095009], [0.056232, 3.079683, 6.095009]]}}, {"material": "SrHf₀.₅Ti₀.₅O₃", "is_an_ordered_model_of_an_alloy": true, "strains_along_the_cell_vectors_in_the_plane_percent": [0.99, 0.99], "principal_strains_in_the_plane_percent": [0.99, 0.99], "strain_along_the_growth_percent": -0.7, "mean_bonds_A": {"Hf–O": 2.076, "Ti–O": 1.973}, "mean_B_O_B_angles_degrees": {"in the plane": 166.5, "across the plane": 162.0}, "electronic_permittivity_r2scan": 4.75, "share_of_exact_exchange": 0.21, "orbitals_of_the_edges_r2scan": {"valence": {"O 2p": 0.998}, "conduction": {"O 2p": 0.032, "Hf 5d": 0.226, "Ti 3d": 0.741}}, "gap_eV": {"r²SCAN": 3.13, "HSE06": 4.257, "dielectric-dependent hybrid": 4.631, "that hybrid with spin–orbit coupling": 4.62}, "structure_before_relaxing_A": {"symbols": ["O", "O", "O", "O", "O", "O", "O", "O", "O", "O", "O", "O", "Hf", "Ti", "Ti", "Hf", "Sr", "Sr", "Sr", "Sr"], "cell": [[5.708, 0.0, 0.0], [0.0, 5.708, 0.0], [0.0, 0.0, 7.945857]], "positions": [[1.2843, 1.5697, -0.19865], [4.1383, 1.2843, 0.19865], [1.5697, 4.4237, -0.19865], [4.4237, 4.1383, 0.19865], [0.285395, 0.0, 1.986464], [2.568605, 2.854, 1.986464], [1.2843, 1.5697, 4.171578], [4.1383, 1.2843, 3.774279], [1.5697, 4.4237, 4.171578], [4.4237, 4.1383, 3.774279], [-0.285395, 0.0, 5.959392], [3.139395, 2.854, 5.959392], [0.0, 0.0, 0.0], [2.854, 2.854, 0.0], [0.0, 0.0, 3.972928], [2.854, 2.854, 3.972928], [2.854, 0.0, 1.986464], [0.0, 2.854, 1.986464], [2.854, 0.0, 5.959392], [0.0, 2.854, 5.959392]]}, "structure_after_relaxing_A": {"symbols": ["O", "O", "O", "O", "O", "O", "O", "O", "O", "O", "O", "O", "Hf", "Ti", "Ti", "Hf", "Sr", "Sr", "Sr", "Sr"], "cell": [[5.708, 0.0, 0.0], [0.0, 5.708, 0.0], [-0.00718, 0.0, 7.936782]], "positions": [[1.403089, 1.515288, 7.711006], [4.189686, 1.406038, 0.22649], [1.511133, 4.301962, 7.710292], [4.297731, 4.192712, 0.225776], [0.311717, 0.019805, 2.040433], [2.538693, 2.873805, 1.927957], [1.332096, 1.447962, 4.19488], [4.260679, 1.338712, 3.742615], [1.440141, 4.369288, 4.194167], [4.368723, 4.260038, 3.741901], [5.389103, -0.019805, 5.896348], [3.162127, 2.834195, 6.008824], [-0.0, 0.0, -0.0], [2.854, 2.854, -0.0], [-0.00359, 0.0, 3.968391], [2.85041, 2.854, 3.968391], [2.870323, -0.04257, 1.982331], [-0.019913, 2.81143, 1.98606], [2.830497, 0.04257, 5.954451], [0.012733, 2.89657, 5.950721]]}}], "superlattice": {"thicknesses_A": {"LaScO₃": 22.3, "SrHf₀.₅Ti₀.₅O₃": 25.8}, "atoms_held": [1, 3, 6, 8, 11, 14, 17, 20, 23, 26, 29, 31, 34, 36, 39, 42, 45, 48, 51, 53, 56, 59, 63, 66, 70, 73, 76, 79, 82, 85, 89, 92, 95, 98, 102, 105, 108, 111, 115, 118], "structure_before_relaxing_A": {"symbols": ["O", "O", "O", "O", "O", "O", "O", "O", "O", "O", "O", "O", "O", "O", "O", "O", "O", "O", "O", "O", "O", "O", "O", "O", "O", "O", "O", "O", "O", "O", "O", "O", "O", "Sc", "Sc", "Sc", "Sc", "Sc", "Sc", "Sc", "Sc", "Sc", "Sc", "Sc", "La", "La", "La", "La", "La", "La", "La", "La", "La", "La", "La", "O", "O", "O", "O", "O", "O", "O", "O", "O", "O", "O", "O", "O", "O", "O", "O", "O", "O", "O", "O", "O", "O", "O", "O", "O", "O", "O", "O", "O", "O", "O", "O", "O", "O", "O", "O", "O", "O", "O", "Hf", "Hf", "Hf", "Ti", "Ti", "Ti", "Ti", "Ti", "Ti", "Ti", "Hf", "Hf", "Hf", "Sr", "Sr", "Sr", "Sr", "Sr", "Sr", "Sr", "Sr", "Sr", "Sr", "Sr", "Sr", "Sr"], "cell": [[5.708, 0.0, 0.0], [0.0, 5.708, 0.0], [-0.023335, 0.0, 48.142909]], "positions": [[1.151554, 1.684904, 47.71868], [1.174889, 1.684904, 7.70245], [1.174889, 1.684904, 15.829129], [4.028889, 1.169096, 8.550908], [4.028889, 1.169096, 16.677587], [1.655776, 4.538904, 47.71868], [1.679111, 4.538904, 7.70245], [1.679111, 4.538904, 15.829129], [4.533111, 4.023096, 8.550908], [4.533111, 4.023096, 16.677587], [0.555713, 0.16863, 2.03167], [0.555713, 0.16863, 10.158349], [0.555713, 0.16863, 18.285028], [2.298287, 3.02263, 2.03167], [2.298287, 3.02263, 10.158349], [2.298287, 3.02263, 18.285028], [1.174889, 1.684904, 4.487568], [1.174889, 1.684904, 12.614247], [1.174889, 1.684904, 20.740926], [4.028889, 1.169096, 3.639111], [4.028889, 1.169096, 11.76579], [4.028889, 1.169096, 19.892469], [1.679111, 4.538904, 4.487568], [1.679111, 4.538904, 12.614247], [1.679111, 4.538904, 20.740926], [4.533111, 4.023096, 3.639111], [4.533111, 4.023096, 11.76579], [4.533111, 4.023096, 19.892469], [5.152287, 5.53937, 6.095009], [5.152287, 5.53937, 14.221688], [3.409713, 2.68537, 6.095009], [3.409713, 2.68537, 14.221688], [3.409713, 2.68537, 22.348367], [0.0, 0.0, 0.0], [0.0, 0.0, 8.126679], [0.0, 0.0, 16.253358], [2.854, 2.854, 8.126679], [2.854, 2.854, 16.253358], [0.0, 0.0, 4.063339], [0.0, 0.0, 12.190018], [0.0, 0.0, 20.316697], [2.854, 2.854, 4.063339], [2.854, 2.854, 12.190018], [2.854, 2.854, 20.316697], [2.910232, 5.482317, 2.03167], [2.910232, 5.482317, 10.158349], [2.910232, 5.482317, 18.285028], [5.651768, 2.628317, 2.03167], [5.651768, 2.628317, 10.158349], [5.651768, 2.628317, 18.285028], [2.797768, 0.225683, 6.095009], [2.797768, 0.225683, 14.221688], [0.056232, 3.079683, 6.095009], [0.056232, 3.079683, 14.221688], [0.056232, 3.079683, 22.348367], [1.408474, 1.515288, 24.106787], [1.401294, 1.515288, 32.043569], [1.394114, 1.515288, 39.980351], [4.187891, 1.406038, 24.559053], [4.180711, 1.406038, 32.495835], [4.173531, 1.406038, 40.432617], [4.189686, 1.406038, 0.22649], [1.516518, 4.301962, 24.106073], [1.509338, 4.301962, 32.042855], [1.502158, 4.301962, 39.979637], [4.295936, 4.192712, 24.558339], [4.288756, 4.192712, 32.495121], [4.281576, 4.192712, 40.431903], [4.297731, 4.192712, 0.225776], [0.309922, 0.019805, 26.372996], [0.302742, 0.019805, 34.309778], [0.295562, 0.019805, 42.24656], [2.536898, 2.873805, 26.26052], [2.529718, 2.873805, 34.197302], [2.522538, 2.873805, 42.134084], [1.330301, 1.447962, 28.527443], [1.323121, 1.447962, 36.464225], [1.315941, 1.447962, 44.401007], [4.258884, 1.338712, 28.075178], [4.251704, 1.338712, 36.01196], [4.244524, 1.338712, 43.948742], [1.438346, 4.369288, 28.52673], [1.431166, 4.369288, 36.463512], [1.423986, 4.369288, 44.400294], [4.366928, 4.260038, 28.074464], [4.359748, 4.260038, 36.011246], [4.352568, 4.260038, 43.948028], [5.394488, 5.688195, 22.292129], [5.387308, 5.688195, 30.228911], [5.380128, 5.688195, 38.165693], [5.372948, 5.688195, 46.102475], [3.160332, 2.834195, 30.341387], [3.153152, 2.834195, 38.278169], [3.145972, 2.834195, 46.214951], [-0.001795, 0.0, 24.332563], [-0.008975, 0.0, 32.269345], [-0.016155, 0.0, 40.206127], [2.852205, 2.854, 24.332563], [2.845025, 2.854, 32.269345], [2.837845, 2.854, 40.206127], [2.854, 2.854, 0.0], [-0.005385, 0.0, 28.300954], [-0.012565, 0.0, 36.237736], [-0.019745, 0.0, 44.174518], [2.848615, 2.854, 28.300954], [2.841435, 2.854, 36.237736], [2.834255, 2.854, 44.174518], [2.868528, 5.66543, 26.314894], [2.861348, 5.66543, 34.251676], [2.854168, 5.66543, 42.188458], [5.686292, 2.81143, 26.318623], [5.679112, 2.81143, 34.255405], [5.671932, 2.81143, 42.192187], [2.835882, 0.04257, 22.350232], [2.828702, 0.04257, 30.287014], [2.821522, 0.04257, 38.223796], [2.814342, 0.04257, 46.160578], [0.010938, 2.89657, 30.283284], [0.003758, 2.89657, 38.220066], [-0.003422, 2.89657, 46.156848]]}, "structure_after_relaxing_A": {"symbols": ["O", "O", "O", "O", "O", "O", "O", "O", "O", "O", "O", "O", "O", "O", "O", "O", "O", "O", "O", "O", "O", "O", "O", "O", "O", "O", "O", "O", "O", "O", "O", "O", "O", "Sc", "Sc", "Sc", "Sc", "Sc", "Sc", "Sc", "Sc", "Sc", "Sc", "Sc", "La", "La", "La", "La", "La", "La", "La", "La", "La", "La", "La", "O", "O", "O", "O", "O", "O", "O", "O", "O", "O", "O", "O", "O", "O", "O", "O", "O", "O", "O", "O", "O", "O", "O", "O", "O", "O", "O", "O", "O", "O", "O", "O", "O", "O", "O", "O", "O", "O", "O", "Hf", "Hf", "Hf", "Ti", "Ti", "Ti", "Ti", "Ti", "Ti", "Ti", "Hf", "Hf", "Hf", "Sr", "Sr", "Sr", "Sr", "Sr", "Sr", "Sr", "Sr", "Sr", "Sr", "Sr", "Sr", "Sr"], "cell": [[5.708, 0.0, 0.0], [0.0, 5.708, 0.0], [-0.023335, 0.0, 48.142909]], "positions": [[1.30617, 1.64484, 47.932554], [1.174889, 1.684904, 7.70245], [1.174276, 1.685161, 15.822305], [4.028889, 1.169096, 8.550908], [4.025007, 1.167231, 16.68025], [1.632525, 4.404023, 47.941191], [1.679111, 4.538904, 7.70245], [1.676873, 4.538441, 15.827059], [4.533111, 4.023096, 8.550908], [4.530733, 4.026457, 16.687016], [0.507383, 0.152367, 2.034469], [0.555713, 0.16863, 10.158349], [0.550743, 0.17301, 18.276074], [2.364595, 2.973608, 1.986905], [2.298287, 3.02263, 10.158349], [2.308002, 3.011026, 18.27978], [1.163501, 1.69843, 4.461253], [1.174889, 1.684904, 12.614247], [1.12733, 1.713261, 20.693599], [4.012412, 1.160224, 3.628194], [4.028889, 1.169096, 11.76579], [4.02376, 1.177562, 19.90944], [1.688997, 4.548137, 4.445803], [1.679111, 4.538904, 12.614247], [1.617587, 4.482441, 20.676295], [4.541077, 4.011943, 3.626853], [4.533111, 4.023096, 11.76579], [4.517792, 4.015678, 19.941961], [5.151785, 5.5366, 6.088315], [5.152287, 5.53937, 14.221688], [3.40593, 2.684354, 6.083235], [3.409713, 2.68537, 14.221688], [3.307681, 2.798738, 22.421011], [0.012373, -0.028925, 0.007049], [-0.0, 0.0, 8.126679], [-0.00286, 0.003203, 16.252244], [2.854, 2.854, 8.126679], [2.853765, 2.854009, 16.254703], [-0.014108, 0.005148, 4.052604], [-0.0, 0.0, 12.190018], [0.012237, -0.004131, 20.29687], [2.862892, 2.855361, 4.051021], [2.854, 2.854, 12.190018], [2.822441, 2.846351, 20.307795], [2.882788, 5.509196, 1.988569], [2.910232, 5.482317, 10.158349], [2.906674, 5.485017, 18.297344], [5.64568, 2.653651, 1.993697], [5.651768, 2.628317, 10.158349], [5.648126, 2.635458, 18.301545], [2.793588, 0.224174, 6.082739], [2.797768, 0.225683, 14.221688], [0.057087, 3.078754, 6.086325], [0.056232, 3.079683, 14.221688], [0.055872, 3.063747, 22.273896], [1.295472, 1.623916, 24.015343], [1.401294, 1.515288, 32.043569], [1.392448, 1.520151, 39.986077], [4.115627, 1.358685, 24.601827], [4.180711, 1.406038, 32.495835], [4.168494, 1.404479, 40.43611], [4.086893, 1.320923, 0.40066], [1.548954, 4.360587, 24.046801], [1.509338, 4.301962, 32.042855], [1.505756, 4.303882, 39.988757], [4.342833, 4.141183, 24.608674], [4.288756, 4.192712, 32.495121], [4.283718, 4.18905, 40.43802], [4.392215, 4.089234, 0.406694], [0.332467, 0.032276, 26.371049], [0.302742, 0.019805, 34.309778], [0.293413, 0.030463, 42.259418], [2.513564, 2.882508, 26.252642], [2.529718, 2.873805, 34.197302], [2.527466, 2.874102, 42.15368], [1.342762, 1.438197, 28.533296], [1.323121, 1.447962, 36.464225], [1.299349, 1.480538, 44.434327], [4.270999, 1.350549, 28.071854], [4.251704, 1.338712, 36.01196], [4.226361, 1.327075, 43.971917], [1.427772, 4.360435, 28.527896], [1.431166, 4.369288, 36.463512], [1.455411, 4.395787, 44.427767], [4.357927, 4.27338, 28.067495], [4.359748, 4.260038, 36.011246], [4.373393, 4.241812, 43.966193], [5.281401, 5.563128, 22.350304], [5.386621, 5.691391, 30.226933], [5.380128, 5.688195, 38.165693], [5.356682, 5.665634, 46.116547], [3.161263, 2.839316, 30.337532], [3.153152, 2.834195, 38.278169], [3.182678, 2.81384, 46.260462], [-0.014236, 0.056567, 24.332322], [-0.008975, 0.0, 32.269345], [-0.014467, -0.001623, 40.222783], [2.900995, 2.904276, 24.305582], [2.845025, 2.854, 32.269345], [2.839252, 2.85148, 40.211053], [2.785679, 2.833035, 0.011056], [-0.00062, -0.000182, 28.303793], [-0.012565, 0.0, 36.237736], [-0.029514, 0.017839, 44.224906], [2.849171, 2.851374, 28.292472], [2.841435, 2.854, 36.237736], [2.836152, 2.868781, 44.189437], [2.871171, 5.656044, 26.344821], [2.861348, 5.66543, 34.251676], [2.853072, 5.662708, 42.201144], [5.69699, 2.815702, 26.340384], [5.679112, 2.81143, 34.255405], [5.67275, 2.806756, 42.203093], [2.810741, 0.176861, 22.305432], [2.829301, 0.037988, 30.292427], [2.821522, 0.04257, 38.223796], [2.812482, 0.086882, 46.165361], [0.011343, 2.892137, 30.287916], [0.003758, 2.89657, 38.220066], [-0.003519, 2.953414, 46.159286]]}}, "run_times": ["r²SCAN relaxation of a strained layer in the DFT code, 4 runs (20 atoms): 29 to 77 s each on 16 vCPUs (AMD EPYC).", "r²SCAN bands and permittivity of a strained layer in the DFT code, 2 runs (20 atoms): 74 to 149 s each on 16 vCPUs (AMD EPYC, Intel Xeon).", "r²SCAN, HSE06, dielectric-dependent hybrid and spin–orbit levels of a strained layer in the DFT code, 2 runs (20 atoms): 205 to 207 s each on 16 vCPUs (AMD EPYC, Intel Xeon).", "r²SCAN relaxation of the superlattice (120 atoms): 305 s on 16 vCPUs (Intel Xeon)."]}